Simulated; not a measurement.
{"formula": "NiCoP2O7", "space_group": "C2", "property": "band gap and magnetic moments under pressure", "method": {"name": "r²SCAN+U (U = 2.4 eV on Ni and 2.3 eV on Co), from cells of slightly less and more volume with the shape and atoms relaxed, at 0 K", "program": "dft", "known_error": "In our tests of r²SCAN on nine mostly stiff crystals without moments, the gap's dE/d ln V was on average 1.0 eV from the measured one and its dE/dP 7 meV per GPa, though a soft crystal's error per GPa can be many times that, and those tests say nothing of a magnet's slopes."}, "notes": ["The remaining notes are on the crystal's structure and ground state.", "In our tests on oxides, the gap in r²SCAN with a U missed measured ones by 0.5 eV on average, and was about as often too wide as too narrow.", "r²SCAN+U can choose the wrong magnetic order, or give one to a crystal that really has none."], "caution": "Some of these results are doubtful; see the notes after them.", "structure": {"cell": {"a": 6.482, "b": 8.319, "c": 4.476, "beta": 103.02}, "sites": [["Ni", "2a", 0, 0, 0], ["Co", "2a", 0, 0.3722, 0], ["P", "4c", 0.2176, 0.6813, 0.4059], ["O", "2b", 0, 0.6611, 0.5], ["O", "4c", 0.1223, 0.1854, 0.2865], ["O", "4c", 0.2175, 0.8362, 0.2264], ["O", "4c", 0.2354, 0.5313, 0.2165]], "relaxed_in": "r²SCAN+U (U = 2.4 eV on Ni and 2.3 eV on Co)", "starting_structure": "a calculated one from the Open Quantum Materials Database"}, "values": {"gap_slope_with_pressure_meV_per_GPa": -3.1, "gap_slope_with_log_volume_eV": 0.45, "least_direct_gap_slope_with_log_volume_eV": 0.64, "log_moment_slope_with_log_volume": 0.03, "hydrostatic_bulk_modulus_GPa": 145}, "ground_state": {"method": "r²SCAN+U", "program": "dft", "energy_above_hull_meV_per_atom": 10, "band_gap_eV": 3.75, "magnetic_order": "antiferromagnetic"}, "notes_on_the_results": {"notes": ["With 2% less and more volume (steps of 0.02 in ln V), and the shape and atoms relaxed, in the same magnetic order, the pressure changes by +3.04 and −2.74 GPa, which is a bulk modulus of 145 GPa. Each 1% of volume changes a by 0.37%, b by 0.37% and c by 0.32%, and the angles too.", "The r²SCAN+U gap changes by −12 meV when squeezed and by +6 meV when stretched, so dE/d ln V is 0.45 eV and dE/dP is −3.1 meV per GPa. The two sides differ, so that slope is rough.", "The least direct gap changes by −17 meV when squeezed and by +9 meV when stretched, so its dE/d ln V is 0.64 eV and its dE/dP is −4.5 meV per GPa. The two sides differ, so that slope is rough.", "The integral of the spin density's size, which is 0.45 μB per atom, changes by −0.05% when squeezed and by +0.05% when stretched, so d ln m/d ln V is 0.03.", "A slope of under 1 eV in the volume is within the method's error, so even its sign is unsure."]}, "run_times": {"this_property": ["r²SCAN+U relaxation in a fixed cell, 7 runs (22 atoms, 162 k-points, spin-polarised): from 38 s (2 steps) to 80 s (6 steps) on 16 vCPUs (AMD EPYC), summing to 7.3 min.", "r²SCAN+U single point with band energies, 3 runs (22 atoms, 162 k-points, spin-polarised): from 30 s to 50 s (both of those: bands at 70 k-points) on 16 vCPUs (AMD EPYC), summing to 2.0 min.", "Together these used 2.5 vCPU-hours."]}}